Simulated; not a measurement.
{"formula": "Ba2Zn17", "space_group": "R-3m", "property": "orbital make-up of the electronic states", "method": {"name": "r²SCAN, with Löwdin's projections of the states", "program": "our DFT code", "known_error": "In our tests on 61 crystals, our DFT code and VASP agreed within 0.05 eV on a centre and 1 point on a share nine times in ten, but another choice of orbitals often changes a share by 10 to 60% of itself, and typically moves a centre by 0.1 eV, or by 0.3 for an early metal's d and 0.7 for a metal's p."}, "notes": ["Our DFT code projects the states on free atoms' orbitals, made orthogonal by Löwdin's method, and our own script averages over energy, so counts and shares are approximate.", "A shell's centre is the mean energy of the middle 80% of its filled states, over all its element's atoms, and its marks are the means around their 10% and 90% points. Its count includes its share of the bonds, so a formally empty shell has one too.", "In our tests against measurement (in arXiv:1505.05245 and arXiv:2007.11150), r²SCAN put the d states of Zn and Cd 1.6 to 3.2 eV too high.", "Energies are from the Fermi level, and states are counted down to −17 eV. A shell may have gaps between its marks, so its centre is a mean and needn't be a level. Weight in a distant band can pull a mark far out, and the centre too.", "Densities of states are of both spins, and are converged to about 5%, except beside narrow peaks and in dips. Those at the Fermi level are averaged over about 0.1 eV, so beside a steep edge they take in its tail.", "The empty d shell of Ba is projected on for the shares, and not for the counts.", "The d shell of Ba is wide enough to take in part of the neighbours' states, so its weight at the Fermi level can be too high.", "These states are calculated without spin–orbit coupling, which would split Ba 5p."], "caution": "Some of these results are doubtful; see the notes after them.", "structure": {"cell": {"a": 9.239, "c": 13.473}, "sites": [["Ba", "6c", 0, 0, 0.3417], ["Zn", "6c", 0, 0, 0.0971], ["Zn", "9d", 0.5, 0, 0.5], ["Zn", "18f", 0.2808, 0, 0], ["Zn", "18h", 0.1643, 0.8357, 0.1742]], "relaxed_in": "r²SCAN", "starting_structure": "a calculated one from the Alexandria database"}, "values": {"filled_shells": {"Ba 5p": {"electrons_per_atom": 6.0, "centre_eV": -13.14, "lower_mark_eV": -13.3, "upper_mark_eV": -12.3}, "Zn 3d": {"electrons_per_atom": 10.0, "centre_eV": -7.51, "lower_mark_eV": -8.1, "upper_mark_eV": -7.0}}, "states_at_the_fermi_level_per_eV_per_atom": 0.34, "mean_states_per_eV_per_atom_in_ranges_from_the_fermi_level": {"−1.5 to 0 eV": 0.37, "−0.3 to 0 eV": 0.38, "0 to 0.3 eV": 0.28, "0 to 1.5 eV": 0.24}, "shares_at_the_fermi_level_percent": {"Ba 5d": 26, "Zn 3d": 2, "the rest": 72}, "states_at_the_fermi_level_per_eV_per_atom_of_its_element": {"Ba 5d": 0.85, "Zn 3d": 0.006}}, "ground_state": {"method": "r²SCAN", "program": "our DFT code", "energy_above_hull_meV_per_atom": 75, "magnetic_order": "none"}, "notes_on_the_results": {"notes": ["Within 1.5 eV of the Fermi level the density of states, per eV and atom and averaged over about 0.1 eV, is highest (0.42) at −0.35 eV. Within 1.5 eV of the Fermi level it is lowest (0.19) at +0.35 eV.", "The rest of the states lies in shells that aren't named, such as most elements' outer s, or in no orbital, as between the atoms. At the Fermi level it is so large that the named shells are a poor description. Most metals' empty p shells aren't projected on, so their neighbours' counts and shares take in part of that weight."]}, "run_times": {"this_property": ["Our DFT code, r²SCAN single point with density of states, 2 runs (19 atoms, 5×5×5 k-mesh, 10×10×10 k-mesh for the density of states): 44 to 74 s each on 16 vCPUs (Intel Xeon).", "Of these, the runs added for the analysis of the shells (methods run: r²SCAN) used 12 vCPU-minutes.", "Of these, the runs added for the analysis of the Fermi level (methods run: r²SCAN) used 20 vCPU-minutes.", "A calculation may also rest on runs that weren't added for it."]}}